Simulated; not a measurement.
{"film": "amorphous In–Zn oxide (In:Zn = 1:1)", "defect": "one added H", "method": "Plane-wave PAW DFT in VASP 6.6.1, with the potentials In_d, Ga_d_GW, Zn, O and H, at 450 eV, in a periodic amorphous cell of about 72 metal atoms, made self-consistent at the one k-point (¼, ¼, ¼). Each run begins with a rough one in PBEsol, which in a charged cell gives a BRMIX warning, as it starts from neutral atoms. Every run is a single point at a structure that r²SCAN relaxed in our DFT code, in a cell that a learned potential had quenched. A defect's structure is a minimum from a search about one site. It needn't be the lowest there, nor its charge the stable one. The cell has one defect for about 100 O, and a uniform background cancels any charge. Its O are matched to the perfect film's by the least movement, which also names any vacant site, and a distance from the defect is from the nearest of that site and its H. r²SCAN and LAK are meta-GGAs, and HSE06 is a screened hybrid. A shift is a core electron's binding energy, as XPS sees it, less its element's mean in the perfect cell. An initial-state shift has no hole, and is that of the depth of r²SCAN's 1s level, for the metals too. A shift with the hole comes from the cost in total energy of taking an electron from one atom's O 1s, In 3d, Ga 2p or Zn 2p shell and out of the cell, while the valence electrons relax, without spin, and the atoms and the other core electrons are held. That cost less the 1s level's depth is set against its mean over eight O, or two atoms of that metal, drawn at random from the perfect cell, and the difference is added to the initial-state shift. A defect's cell is aligned with the perfect one on the levels of the half of the atoms that lie furthest from the defect. The atoms described are any hydroxyl's O, the nearest metal to any H on metal and, where electrons are trapped, the nearby metal or pair of metals whose spheres gain most s electrons in r²SCAN. Beside an H, those must also match the metals that hold the electrons in our DFT code. If that leaves no O or no metal, the most changed one is added, which is that within 4 Å whose 1s level the defect moves most, up or down. In, Ga and Zn count as bonded to O within 2.65, 2.35 and 2.5 Å, and to H within 2.45, 2.2 and 2.25, and H to O within 1.3.", "film's_making": "The film is modelled by 7 cubic, periodic and stoichiometric cells of 162 atoms, with no surface and no hydrogen of their own. A learned potential cooled each from a melt, at 10 K/ps from 1,900 to 700 K, at no pressure. 5 more of this film's cells were dropped for beginning to crystallise. r²SCAN relaxed the cells to zero pressure, though a cube keeps a shear stress of about 1 GPa, and aged them: it put a vacancy (neutral, and +2) or a proton at each O, or a hydride beside each metal atom, relaxed, undid that and relaxed again, and kept any form that was over 0.04 eV lower with no O–O or metal–metal bond. A wider search can still find lower ones. A sputtered or ALD film isn't made so, and its structure may differ.", "known_errors": "An initial-state shift can have the wrong sign beside a defect: in our first 450 or so defects, r²SCAN's hole added 0.4 to 1.0 eV at a hydroxyl, and took 0.3 to 1.0 eV from a metal with trapped electrons, 0.2 ± 0.1 from a hydride's metal and 0.1 ± 0.2 from an O beside a vacancy. Beside a charged defect that was alone, with no free carriers, the shifts would be roughly 0.2 eV higher for each positive charge and lower for each negative one, which can be 100% of them, and that isn't added. The few drawn atoms leave the zero of the shifts with a hole unsure by about 0.04 eV, or 8% of a shift of 0.5 eV. In five defects' cells, a cutoff of 600 eV or four k-points moved r²SCAN's shifts by at most 0.01 eV, or 2% of their mean size. Between gases, such shifts were within about 5% of those of PySCF with all electrons, though each metal had only two or three gases. No larger cell was tried, and no second code has repeated a film.", "lab_check": "Against hydroxyls' measured O 1s shifts in eight crystalline hydroxides and oxyhydroxides, r²SCAN's were 14% (0.16 eV) off on average, mostly too small, which passes our bar of 25%. LAK's and HSE06's were 12% off. In amorphous InGaZnO₄, ZnGa₂O₄ and ZnAl₂O₄, seven separations of O 1s from a metal's line, less the same in that metal's own oxide, were 92% (0.23 eV) off in r²SCAN, which misses that bar, though the sources themselves scatter by 0.1 to 0.3 eV. The shifts of metal–metal bonds in GaSe and InSe had the right sign and were 33% too small, but are too few for a test. No shift at a vacancy or a hydride was checked.", "series": "XPS shifts: added H atoms in amorphous In–Zn oxide (In:Zn = 1:1)", "cell": {"name": "cell 3, site 90", "atoms_with_no_defect": "In36 Zn36 O90", "side_Å": 12.68, "film's_density_g/cm³": 6.32}, "charge": "+1", "hydrogen_is": "a hydroxyl", "atoms_within_4_Å_of_the_defect_or_described_below,_by_their_numbers_in_this_cell,_xyz_in_Å": "H 162: 0.00 0.00 0.00; O 90: 0.12 0.93 -0.31; O 88: -0.20 -1.64 0.07; Zn 66: -1.41 0.48 -1.91; In 34: 2.32 0.81 -0.43; Zn 64: -0.95 2.34 0.66; In 31: -2.10 -1.25 0.92; O 144: 2.08 0.22 1.71; In 0: 0.93 -1.50 2.08; In 32: 0.69 -1.92 -2.01; O 130: -2.78 -0.36 -0.83; O 81: 2.43 -1.17 -1.16; O 129: -1.04 -1.25 2.71; O 102: -0.07 -0.41 -3.14; O 131: -0.76 2.09 2.59; Zn 46: 1.21 1.66 2.89; O 114: -1.04 2.29 -2.53; O 143: -2.78 2.39 -0.05; O 105: 2.24 1.64 -2.57; O 151: 1.56 -3.35 0.90; In 35: -0.48 -3.90 0.29; O 86: 0.17 3.91 0.42", "atoms": [{"line": "O 1s of atom 90", "is": "a hydroxyl's O", "neighbours_(and_how_many_O_each_metal_has)": "Zn at 2.02 Å (4 O), In at 2.21 Å (6 O), Zn at 2.27 Å (5 O); H at 0.990 Å", "from_the_defect_Å": 0.99, "in_the_perfect_film": "Zn at 1.98 Å (4 O), Zn at 2.00 Å (4 O), In at 2.14 Å (6 O), Zn at 2.16 Å (4 O)", "moved_from_there_Å": 0.77, "initial-state_shift_in_r²SCAN_eV": 0.59, "of_which_the_change_from_the_perfect_film_eV": 0.69, "shift_with_the_hole_eV": {"r²SCAN": 1.19, "LAK": 1.34, "HSE06": 1.21}}, {"line": "Zn 2p of atom 66", "is": "the most changed metal within 4 Å", "neighbours": "O at 1.94, 1.94, 2.03, 2.25 and 2.27 Å; nearest metal Zn at 2.94 Å", "from_the_defect_Å": 2.42, "in_the_perfect_film": "O at 1.93, 1.95, 2.00 and 2.04 Å; nearest metal In at 3.01 Å", "moved_from_there_Å": 0.3, "initial-state_shift_in_r²SCAN_eV": -0.14, "of_which_the_change_from_the_perfect_film_eV": 0.11, "shift_with_the_hole_eV": {"r²SCAN": -0.15, "LAK": -0.15, "HSE06": -0.16}}], "other_atoms_within_4_Å": {"columns": "the atom (and its neighbours), its distance from the defect in Å, its initial-state shift in r²SCAN, and the change in that from the perfect film, in eV", "rows": ["O 88 (In4) 1.66 -0.13 0.03", "In 34 (6 O) 2.50 0.06 0.00", "Zn 64 (4 O) 2.61 -0.03 0.00", "In 31 (5 O) 2.62 -0.29 -0.04", "O 144 (In3Zn) 2.70 0.40 -0.13", "In 0 (5 O) 2.73 0.29 -0.02", "In 32 (5 O) 2.86 -0.25 -0.06", "O 130 (In2Zn2) 2.92 -0.06 -0.08", "O 81 (In3, was In3Zn) 2.93 -0.10 -0.42", "O 129 (In2Zn) 3.16 -0.53 0.00", "O 102 (In3Zn) 3.17 -0.12 -0.05", "O 131 (Zn4) 3.41 0.27 -0.05", "Zn 46 (4 O) 3.55 -0.03 -0.09", "O 114 (InZn3) 3.57 -0.27 0.37", "O 143 (InZn3) 3.66 0.06 0.02", "O 105 (In3Zn) 3.79 0.60 0.29", "O 151 (In4) 3.80 0.26 -0.08", "In 35 (6 O) 3.94 0.06 0.02", "O 86 (InZn3) 3.94 -0.07 0.32"]}, "initial-state_shifts_in_r²SCAN_of_the_cell's_89_O_other_than_a_hydroxyl's": {"mean_change_from_the_perfect_film_of_the_12_within_4_Å_eV": 0.02, "greatest_eV": {"here": 0.82, "at_the_same_sites_in_the_perfect_film": 0.83}, "number_over_+0.8_eV": {"here": 1, "at_the_same_sites_in_the_perfect_film": 1}}, "rough_addition_to_the_shifts_beside_the_defect_if_it_were_alone,_with_no_background_or_free_carriers,_as_a_point_charge_in_the_film's_calculated_static_permittivity_eV": 0.18, "mean_seconds_for_one_hole_on_16_vCPUs,_with_the_last_two_starting_from_r²SCAN's_orbitals": {"the start in PBEsol": 204, "r²SCAN": 397, "LAK": 494, "HSE06": 1992}, "run_times": ["r²SCAN ground state, with core levels and field gradients, in VASP, 2 runs (162 to 163 atoms): 647 to 1,014 s each on 16 vCPUs (AMD EPYC).", "single points with a core hole in r²SCAN, then LAK, then HSE06, in VASP, 2 runs (163 atoms): 3,054 to 3,123 s each on 16 vCPUs (AMD EPYC).", "LAK ground state, with core levels and field gradients, in VASP (163 atoms): 1,004 s on 16 vCPUs (Intel Xeon).", "HSE06 ground state, with core levels and field gradients, in VASP (163 atoms): 3,206 s on 16 vCPUs (AMD EPYC)."]}